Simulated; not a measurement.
{"formula": "Ba2Cd2P3", "space_group": "C2/m", "property": "spin–orbit splittings at the band edges", "method": {"name": "r²SCAN with spin–orbit coupling", "program": "dft", "known_error": "In our tests on 11 semiconductors with no atom heavier than tellurium, r²SCAN's split-off energies were typically 5% under the measured ones (in Carrier and Wei, arXiv:cond-mat/0403409), while its gaps are usually too narrow, and its spin splittings have had only one test against measurement (Sakano et al., arXiv:1205.3005)."}, "notes": ["The bands, and so the gap, were made self-consistent with spin–orbit coupling, with no atom moved.", "The crystal has an inversion, which with time reversal keeps every level twofold, so no band's spins are split.", "Coordinates of k are in the reciprocal axes of the conventional cell."], "caution": "The crystal's structure or ground state is in some doubt; see the notes after the results.", "values": {"r²SCAN_gap_without_the_coupling_eV": 0.5, "r²SCAN_gap_with_the_coupling_eV": 0.5, "valence_top_at": "zone-boundary point k = (1, 0, 0)", "conduction_bottom_at": "zone-boundary point k = (1, 0, 0)", "valence_spin_splitting_meV": 0, "valence_spin_splitting_coefficient_α_eV_Å": 0, "conduction_spin_splitting_meV": 0, "conduction_spin_splitting_coefficient_α_eV_Å": 0}, "structure": {"cell": {"a": 16.911, "b": 4.439, "c": 12.427, "beta": 126.87}, "sites": [["Ba", "4i", 0.1103, 0, 0.4549], ["Ba", "4i", 0.2284, 0, 0.829], ["Cd", "4i", 0.0911, 0, 0.1511], ["Cd", "4i", 0.4585, 0, 0.1835], ["P", "4i", 0.1149, 0, 0.9602], ["P", "4i", 0.3507, 0, 0.7043], ["P", "4i", 0.4345, 0, 0.3906]], "relaxed_in": "r²SCAN+rVV10", "starting_structure": "a calculated one, made by putting other elements into a structure from the Materials Project or the Crystallography Open Database and relaxing it with the learned potential PET-OMat"}, "ground_state": {"method": "r²SCAN+rVV10", "program": "dft", "energy_above_hull_meV_per_atom": 0, "magnetic_order": "none"}, "notes_on_the_results": {"notes": ["Without the coupling, neither edge is a threefold level that lies clear of the other bands, so no split-off energy is given.", "The remaining notes are on the crystal's structure and ground state.", "In r²SCAN+rVV10, a gap as narrow as this crystal's is often half the real one, or less."]}, "run_times": {"this_property": ["r²SCAN single point (14 atoms, 30 k-points): 20 s on 4 vCPUs (Intel Xeon).", "r²SCAN single point (14 atoms, 108 k-points): 12 s on 16 vCPUs (Intel Xeon).", "r²SCAN single point with band energies, 3 runs (14 atoms, 81 k-points): from 10 s (bands at 20 k-points) to 26 s (bands at 115 k-points) on 16 vCPUs (Intel Xeon), summing to 48 s.", "r²SCAN+SOC single point with band energies (14 atoms, 40 k-points, with a search for the band edges over many further k-points): 38 s on 16 vCPUs (Intel Xeon).", "Together these used 27 vCPU-minutes."]}}